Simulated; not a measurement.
{"formula": "ZnMnTeO6", "space_group": "P-31c", "property": "altermagnetism and spin splitting", "method": {"name": "r²SCAN+U (U = 1.7 eV on Mn)", "program": "dft", "known_error": "Its classing of a given order agreed with a second analysis for all 137 antiferromagnets in our tests, so it is as sure as the calculated order and structure."}, "notes": ["These values belong to the calculated collinear order, which may well not be the real one, and another order would have others.", "The values leave out spin–orbit coupling.", "The remaining notes are on the crystal's structure and ground state.", "In our tests on oxides, the gap in r²SCAN with a U missed measured ones by 0.5 eV on average, and was about as often too wide as too narrow.", "r²SCAN+U can choose the wrong magnetic order, or give one to a crystal that really has none."], "values": {"is_altermagnet": false, "largest_spin_moment_within_a_sphere_μB": 2.59}, "structure": {"cell": {"a": 4.981, "c": 8.979}, "sites": [["Zn", "2b", 0, 0, 0], ["Mn", "2c", "1/3", "2/3", 0.25], ["Te", "2d", "2/3", "1/3", 0.25], ["O", "12i", 0.0042, 0.3584, 0.1342]], "relaxed_in": "r²SCAN+U (U = 1.7 eV on Mn)", "starting_structure": "a calculated one from the Alexandria database"}, "ground_state": {"method": "r²SCAN+U", "program": "dft", "energy_above_hull_meV_per_atom": 0, "magnetic_order": "antiferromagnetic"}, "notes_on_the_results": {"notes": ["In the calculated order, spins are opposed in 2/3 of the Mn–Mn pairs at 4.98 Å and in 1/3 at 5.33 Å. The real crystal's pattern can be another.", "It isn't an altermagnet, since a translation takes one spin's atoms to the other's, which makes the two spins' bands the same at every k-point. None of the orders that were searched is one."]}}